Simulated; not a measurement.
{"formula": "TbBiCl6", "space_group": "C2", "property": "refractive index and optical absorption", "method": {"name": "r²SCAN+rVV10 by independent particles, moved to HSE06's gap, without excitons, local fields, phonons or spin–orbit coupling", "program": "Our DFT code (and our DFT code for the ground state's spin–orbit coupling)", "known_error": "We have no test with 4f electrons held in the core, and in our tests on 54 other crystals with direct gaps over 1.2 eV, it missed the refractive index measured below the gap by 3% on average."}, "notes": ["Local fields would lower the index and the absorption most for light polarised perpendicular to its layers. In our tests on four layered semiconductors, that index less the one within the layers was 0.2 to 0.6 too high, so a large birefringence may be half the real one, and a small one many times too small or of the wrong sign. If p, d or f levels of Bi form a band edge, spin–orbit coupling mixes them, which can shrink the spread between polarisations. The 4f electrons of Tb are held in the core, so every transition from or to them is missing, and the real crystal can absorb light below these onsets.", "The onsets share the error of HSE06's gap. In our tests on 56 compounds of Tl, Pb or Bi, HSE06 without spin–orbit coupling missed the measured gap by 0.5 eV on average, and was usually too wide.", "Coordinates of k are in the reciprocal axes of the conventional cell.", "The remaining notes are on the crystal's structure and ground state.", "Tb is calculated as trivalent, with its 4f electrons held in the core, so their moment and levels are left out. Its PAW file is pslibrary's, regenerated with an added f projector that was set by agreement with VASP.", "Without spin–orbit coupling, the gap in r²SCAN+rVV10 of a compound of Pb, Bi or Po can be far wider than the real one, as it is in PbTe and Bi₂Te₃.", "With spin–orbit coupling a gap in r²SCAN+rVV10 is usually too narrow, so it needn't be nearer the real one than the gap without."], "structure": {"cell": {"a": 6.932, "b": 11.967, "c": 6.321, "beta": 111.25}, "sites": [["Tb", "2a", 0, 0, 0], ["Bi", "2a", 0, 0.6676, 0], ["Cl", "4c", 0.2271, 0.8372, 0.2571], ["Cl", "4c", 0.2374, 0.007, 0.7516], ["Cl", "4c", 0.2468, 0.6563, 0.7498]], "relaxed_in": "r²SCAN+rVV10", "starting_structure": "a calculated one from the Open Quantum Materials Database"}, "values": {"refractive_index_at_long_wavelengths": 1.91, "electronic_permittivity": 3.64, "refractive_index_at_589_nm": 1.96, "refractive_index_at_589_nm_by_polarisation": {"perpendicular to the ab plane": 1.92, "along a": 1.98, "along b": 1.99}, "birefringence_at_long_wavelengths": 0.062, "birefringence_at_589_nm": 0.07, "abbe_number": 23, "onset_of_direct_absorption_at_1_per_μm_eV": 5.1, "onset_above_band_gap_eV": 0.03, "onset_of_direct_absorption_at_10_per_μm_eV": 5.15, "direct_absorption_at_589_nm_per_μm": 0, "efficiency_of_an_ideal_solar_cell_0.5_μm_thick_by_direct_absorption_percent": 0.0}, "ground_state": {"method": "r²SCAN+rVV10", "program": "Our DFT code, and our DFT code for spin–orbit coupling", "energy_above_hull_meV_per_atom": 37, "magnetic_order_without_4f_moments": "none"}, "notes_on_the_results": {"notes": ["Every transition is moved up by 0.58 eV, which makes the least direct gap 5.10 eV, as in HSE06. The band gap in HSE06 is 5.08 eV, and without phonons nothing is absorbed between the two.", "The transition across r²SCAN+rVV10's least direct gap, at a point near k = (0.19, 0.03, 0.25), is allowed: its Kane energy 2|p|²/m is 1.30 eV, as a mean over polarisations.", "Some polarisation reaches 1 per μm at 5.10 eV, and at 5.22 eV all of them do, a spread of 0.12 eV. The first polarisation lies nearly perpendicular to the ab plane and the last along b, 90° apart.", "Up to 12 eV, the mean ε₂, smoothed by 0.1 eV, has peaks of 7.5 at 5.6 eV, 7.6 at 6.9 eV and 4.2 at 9.4 eV.", "The mean indices, the absorption, its onsets and the efficiency are from n and k averaged over the three principal polarisations, whose permittivities are the eigenvalues of the complex tensor. The electronic permittivity is the mean of those eigenvalues in the static limit, and so needn't be the mean index squared.", "Spin–orbit coupling, which is left out, narrows the least direct gap by an estimated 1.14 eV, and may move the onsets by as much. That estimate is from r²SCAN's gaps with and without the coupling, in our DFT code.", "The remaining notes are on the crystal's structure and ground state.", "The earlier builds can't add it with PAW files that hold 4f electrons in the core. The two runs' gaps are 3.31 eV with the coupling and 4.49 eV without it, and the gap that is given adds that change to the ground state's own."]}, "run_times": {"this_property": ["Our DFT code, HSE06 single point with band energies (8 atoms, 3×3×3 k-mesh, bands at 9 k-points): 92 s on 16 vCPUs (Intel Xeon).", "Our DFT code, r²SCAN+rVV10 single point with independent-particle optics (8 atoms, 80 k-points, 83 bands, k·p interpolation between the k-points): 47 s on 4 vCPUs (Intel Xeon).", "Our DFT code, r²SCAN+rVV10 single point with independent-particle optics (8 atoms, 80 k-points, 1 k-point for the optics, 29 empty bands): 55 s on 4 vCPUs (Intel Xeon).", "Together these used 31 vCPU-minutes."]}}